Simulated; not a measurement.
{"formula": "Hg4OF6", "space_group": "P6_3mc", "property": "spin–orbit splittings at the band edges", "method": {"name": "r²SCAN with spin–orbit coupling", "program": "dft", "known_error": "In our tests on 11 semiconductors with no atom heavier than tellurium, r²SCAN's split-off energies were typically 5% under the measured ones (in Carrier and Wei, arXiv:cond-mat/0403409), while its gaps are usually too narrow, and its spin splittings have had only one test against measurement (Sakano et al., arXiv:1205.3005)."}, "notes": ["The bands, and so the gap, were made self-consistent with spin–orbit coupling, with no atom moved.", "The remaining notes are on the crystal's structure and ground state.", "With spin–orbit coupling a gap in r²SCAN is usually too narrow, so it needn't be nearer the real one than the gap without."], "values": {"r²SCAN_gap_without_the_coupling_eV": 0.66, "r²SCAN_gap_with_the_coupling_eV": 0.51, "valence_top_at": "Γ", "conduction_bottom_at": "Γ", "valence_spin_splitting_meV": 0, "valence_spin_splitting_coefficient_α_eV_Å": "under 0.05", "conduction_spin_splitting_meV": 0, "conduction_spin_splitting_coefficient_α_eV_Å": "under 0.05"}, "structure": {"cell": {"a": 7.768, "c": 6.041}, "sites": [["Hg", "2b", "1/3", "2/3", 0], ["Hg", "6c", 0.1823, 0.8177, 0.474], ["O", "2b", "1/3", "2/3", 0.349], ["F", "6c", 0.1269, 0.8731, 0.0764], ["F", "6c", 0.4613, 0.5387, 0.7495]], "relaxed_in": "r²SCAN", "starting_structure": "a measured one from the Crystallography Open Database"}, "ground_state": {"method": "r²SCAN", "program": "dft", "energy_above_hull_meV_per_atom": 0, "magnetic_order": "none"}, "notes_on_the_results": {"notes": ["Without the coupling, neither edge is a threefold level that lies clear of the other bands, so no split-off energy is given.", "Spins at the valence edge: the band's two branches lie within 1 meV of each other. Near Γ they have no splitting that is linear in k, or one with a coefficient under 0.05 eV Å. The fit gives about 0.012, which is too small to be resolved here.", "Spins at the conduction edge: the band's two branches lie within 1 meV of each other. Near Γ they have no splitting that is linear in k, or one with a coefficient under 0.05 eV Å. The fit gives about 0.033, which is too small to be resolved here.", "The remaining notes are on the crystal's structure and ground state.", "At its size, the gap in r²SCAN is typically 20 to 40% too narrow, by our tests, and can be under half the real one."]}, "run_times": {"this_property": ["r²SCAN+SOC single point with band energies (22 atoms, 80 k-points, with a search for the band edges over many further k-points): 73 s on 16 vCPUs (AMD EPYC)."]}}